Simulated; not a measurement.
{"formula": "Mg3Bi2", "space_group": "P-3m1", "property": "relaxed structure and ground state", "method": {"name": "SCAN", "program": "VASP 6.6.1", "in_general": "The crystal is relaxed with density functional theory in VASP, a plane-wave PAW code, using SCAN, a meta-GGA functional, with spin. DFT starts from a learned potential's guess (PET-MAD or PET-OMat) where that lies near the starting structure, and from the starting structure too where the guess goes far. A few collinear magnetic orders are tried wherever a moment survives, and the relaxation keeps the starting symmetry unless such an order lowers it. All this is at 0 K, for perfectly ordered crystals, without zero-point energy, spin–orbit coupling, a Hubbard U or long-range dispersion forces. VASP gives the energies, forces and stresses, and our own optimiser moves the atoms and the cell, with the stress corrected for the finite cutoff."}, "structure": {"cell": {"a": 4.659, "c": 7.346}, "sites": [["Mg", "1a", 0, 0, 0], ["Mg", "2d", "1/3", "2/3", 0.3702], ["Bi", "2d", "1/3", "2/3", 0.7787]], "relaxed_in": "SCAN", "starting_structure": "a calculated one from the Materials Project", "before_relaxation": {"space_group": "P-3m1", "cell": {"a": 4.676, "c": 7.407}, "sites": [["Mg", "1a", 0, 0, 0], ["Mg", "2d", "1/3", "2/3", 0.37], ["Bi", "2d", "1/3", "2/3", 0.777]]}}, "values": {"volume_Å3_per_atom": 27.61, "density_g_per_cm3": 5.9, "formation_energy_eV_per_atom": -0.28, "band_gap_eV": 0.0, "magnetic_order": "none"}, "notes_on_the_results": {"notes": ["Relaxed Mg₃Bi₂: space group P-3m1, 5 atoms in the primitive cell, 27.61 Å³ per atom, 5.90 g/cm³", "Neighbours: Mg1 has 6 Bi at 3.14 Å [octahedron, angles 84 to 96°]. Mg2 has 4 Bi (3 at 2.90 and 1 at 3.00 Å) and 3 Mg at 3.30 Å. Bi has 7 Mg (3 at 2.90, 1 at 3.00 and 3 at 3.14 Å).", "Formation energy: −0.280 eV per atom, from hcp Mg (space group P6_3/mmc) and rhombohedral Bi (space group R-3m).", "Magnetism: no moments survive from a start with parallel spins.", "Band gap (SCAN): none, as the valence and conduction bands overlap, by at least 0.05 eV. The density of states at the Fermi level, averaged over about 0.1 eV, is 0.03 per eV per atom."]}, "run_times": {"this_calculation": ["VASP, SCAN single point, 2 runs (5 atoms): 67 s (196 k-points) and 74 s (36 k-points, spin-polarised, light settings) on 4 vCPUs (Intel Xeon).", "The learned potential PET-OMat, finite-difference Hessian to precondition DFT's relaxation (5 atoms): 9 s on 4 vCPUs (AMD EPYC).", "VASP, SCAN relaxation (5 atoms, 196 k-points, 3 steps): 1.7 min on 16 vCPUs (AMD EPYC).", "VASP, SCAN single point with band energies (5 atoms, 196 k-points, bands at 492 k-points): 14 min on 4 vCPUs (Intel Xeon).", "Together these used 92 vCPU-minutes."]}}